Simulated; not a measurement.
{"formula": "Ti4Mn3Fe", "space_group": "P4/mmm", "property": "magnetic moments under pressure", "method": {"name": "r²SCAN, from cells of slightly less and more volume with the shape and atoms relaxed, at 0 K", "program": "dft", "known_error": "In our tests of r²SCAN on three strongly magnetic metals, the net moment's fall with pressure was within 12% of the measured one in two of them, but three times too small in YFe₂, and in 29 crystals whose d ln m/d ln V was 1 or more, another meta-GGA found no magnetic order in half, and typically differed by a factor of two in the rest."}, "notes": ["The remaining notes are on the crystal's structure and ground state.", "r²SCAN puts the magnetic metals Cr, Fe and Co too low in energy beside many of their compounds, so one that has been made can seem unstable, most of all where that element is among its competing phases.", "r²SCAN can give a metal moments that are too large, or that the real one lacks, and can choose the wrong order."], "caution": "Some of these results are doubtful; see the notes after them.", "structure": {"cell": {"a": 3.005, "c": 12.003}, "sites": [["Ti", "2g", 0, 0, 0.1282], ["Ti", "2g", 0, 0, 0.3778], ["Mn", "1c", 0.5, 0.5, 0], ["Mn", "2h", 0.5, 0.5, 0.2514], ["Fe", "1d", 0.5, 0.5, 0.5]], "relaxed_in": "r²SCAN", "starting_structure": "a calculated one from the Alexandria database"}, "values": {"log_moment_slope_with_log_volume": null, "hydrostatic_bulk_modulus_GPa": null}, "ground_state": {"method": "r²SCAN", "program": "dft", "energy_above_hull_meV_per_atom": 5, "magnetic_order": "ferrimagnetic", "kind_of_order_is_decided_in_this_method": false}, "notes_on_the_results": {"notes": ["Under pressure the cell's shape doesn't follow smoothly, so the numbers that follow may be far off, and don't count as results. With 2% less and more volume (steps of 0.02 in ln V), and the shape and atoms relaxed, in the same magnetic order, the pressure changes by +2.26 and −0.78 GPa, which is a bulk modulus of 76.0 GPa. Each 1% of volume changes a by 0.32% and c by 0.36%. The integral of the spin density's size, which is 1.44 μB per atom, changes by −9.20% when squeezed and by +14.30% when stretched, so d ln m/d ln V is 5.87. The net moment changes by −0.138 and +0.406 μB per formula unit.", "The remaining notes are on the crystal's structure and ground state.", "The magnetic order is undecided, since the lowest states are too close to rank with confidence."]}, "run_times": {"this_property": ["r²SCAN relaxation in a fixed cell, 7 runs (8 atoms, 768 k-points, spin-polarised): from 23 s (3 steps) to 44 s (5 steps) on 16 vCPUs (AMD EPYC), summing to 3.8 min."]}}